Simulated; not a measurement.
{"formula": "Mg5Al7O16", "space_group": "P2/m", "property": "surface energy and work function", "of": {"face": "(1 0 0)", "terminations": ["half a plane of O, with MgAl at 0.17 Å, 2 O at 0.38 Å and Mg2Al2O4 at 1.64 Å beneath it as cut", "half a plane of O, with Mg2Al2O4 at 1.23 Å, 2 O at 2.52 Å, 2 Al at 2.63 Å, 2 O at 2.75 Å, Mg2Al2O4 at 4.04 Å, 2 O at 5.30 Å and MgAl at 5.51 Å beneath it as cut"]}, "method": {"name": "r²SCAN on a slab", "program": "dft", "known_error": "In our r²SCAN tests on four faces of Fe and Ni, work functions were 0.25 to 1.0 eV too low, and Fe's mean surface energy matched measurement; other magnets' are untested."}, "notes": ["The slab was started in the crystal's magnetic order, and no other was tried at the face.", "The surface stress is rough: in our test on one face of a metal, it went from 0.8 to 1.9 N/m with the mesh and the thickness.", "The cut leaves half of one plane on each side, and a face that ends in a whole plane can have very different values.", "The cut breaks 12.8 Mg–O (1.94 to 2.05 Å) and 8.5 Al–O (1.92 to 1.94 Å) bonds per nm², for the two new faces together.", "The slab's two sides differ, so its energy and stress are their means, and any pair of numbers is in the order of the terminations.", "The slab is bare and stoichiometric. A learned potential (PET-OMat) chose its cut and starting positions, from which r²SCAN relaxed it, with its middle held. A reconstruction may have been missed, and no other thickness was tried.", "The remaining notes are on the crystal's structure and ground state.", "Without a U, r²SCAN can turn an insulating oxide or halide with moments into a metal.", "r²SCAN can give a metal moments that are too large, or that the real one lacks, and can choose the wrong order."], "caution": "The crystal's structure or ground state is in some doubt; see the notes after the results.", "structure": {"cell": {"a": 5.748, "b": 5.74, "c": 8.161, "beta": 90.94}, "sites": [["Mg", "1a", 0, 0, 0], ["Mg", "2m", 0.2464, 0, 0.3772], ["Mg", "2n", 0.2482, 0.5, 0.1261], ["Al", "1d", 0.5, 0, 0], ["Al", "1f", 0, 0.5, 0.5], ["Al", "1h", 0.5, 0.5, 0.5], ["Al", "4o", 0.257, 0.2504, 0.7473], ["O", "2m", 0.0419, 0, 0.7507], ["O", "2m", 0.4818, 0, 0.7629], ["O", "2n", 0.0305, 0.5, 0.7357], ["O", "2n", 0.4777, 0.5, 0.7313], ["O", "4o", 0.2504, 0.2789, 0.5126], ["O", "4o", 0.2671, 0.2333, 0.9795]], "relaxed_in": "r²SCAN", "starting_structure": "a calculated one from the Materials Project", "slab": {"atoms": 56, "thickness_A": 11.5, "surface_cell": {"a": 5.74, "b": 8.16, "gamma": 90.0}}}, "values": {"mean_surface_energy_J_per_m2": 1.94, "work_function_eV": [5.83, 6.37], "mean_tensile_surface_stress_averaged_over_directions_N_per_m": -0.5, "outer_atoms_move_out_from_slab_middle_A": [{"O": 0.02}, {"O": -0.05}]}, "ground_state": {"method": "r²SCAN", "program": "dft", "energy_above_hull_meV_per_atom": 56, "magnetic_order": "ferromagnetic", "kind_of_order_is_decided_in_this_method": false}, "notes_on_the_results": {"notes": ["Another cut of this face gives 1.92 J/m², as the mean of its two sides.", "The remaining notes are on the crystal's structure and ground state.", "The ground state's Fermi level lies about 0.2 eV below a gap of about 5.8 eV, with 1 hole between them for every 28 atoms. A functional without exact exchange, or a high symmetry, can spread out a carrier that the real crystal traps."]}, "run_times": {"this_property": ["The learned potential PET-OMat, first guess at the structure, which DFT may not use (28 atoms): 9 s on 4 vCPUs (Intel Xeon).", "The learned potential PET-OMat, screening and relaxations of candidate slabs, 4 runs: from 72 s (at most 96 atoms, 1 face) to 4.3 min (at most 200 atoms, 5 faces) on 16 vCPUs (Intel Xeon), summing to 10 min.", "r²SCAN relaxation in a fixed cell, 5 runs (56 atoms, spin-polarised, cell with vacuum): from 62 s (35 k-points, 6 steps) to 2.9 min (49 k-points, 6 steps) on 16 vCPUs (AMD EPYC), summing to 7.8 min.", "r²SCAN single point (56 atoms, 100 k-points, spin-polarised, cell with vacuum): 9 s on one H100 GPU.", "r²SCAN single point, 7 runs (spin-polarised): from 33 s (28 atoms, 840 k-points) to 3.5 min (56 atoms, 70 k-points, cell with vacuum) on 16 vCPUs, summing to 13 min.", "r²SCAN single point with band energies (56 atoms, 70 k-points, bands at 29 k-points, spin-polarised, cell with vacuum): 4.4 min on 16 vCPUs (Intel Xeon).", "Together these used 9.4 vCPU-hours and 9 s of an H100.", "These runs were for 5 cuts of its faces together."]}}